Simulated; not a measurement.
{"series": "Core levels after adsorption of compounds of Mo on bare NiAl(110)", "what_changes": "the ligands", "about": "These values are gathered from the members' own records, and the series may have further members that aren't given here. A pair of members is compared in the methods that have both. The methods disagree on it if two put it in opposite orders, each by more than any stated margin, and it's otherwise too close to tell if one is within that margin. Signs are counted likewise. A percentage is null where the mean size is within the margin. Agreement between methods doesn't show that they're right.", "quantities": [{"quantity": "Mo 3d5/2 binding energy from the Fermi level, in eV", "methods_and_checks": ["Plane-wave PAW DFT in VASP 6.6.1, as the difference of total energies with and without a core hole, corrected on a surface for the hole's periodic images. Each functional takes the same structure, which r²SCAN+rVV10 in our DFT code relaxed, mostly from a learned potential's proposal. Each element's binding energies are tied to one measured line, so the functionals' agreement on their size shows little, and it's their changes between members that test them. The runs have a frozen core, and on our test molecules r²SCAN's 2p shifts of Al, Si, P and S were on average 6 to 7% larger than all-electron PySCF's, by up to 0.6 eV, and some metals' were off by as large a share or more. A small shift whose initial- and final-state parts nearly cancel can be off by a larger one. A member with unlike atoms of an element gives the sort that its note names. Unless the quantity names an element, that atom can be of another element from one member to the next, as the one that binds comes first. Outside metals each face has its own zero, its vacuum level, so a change of binding energy between faces includes that of their potentials, and spectra wouldn't show it as it stands. Members can differ in their site and coverage, and their own records have the known errors."], "members": [{"member": "MoO2Cl2", "note": "3d5/2 of Mo in MoO2Cl2, bonded to 2 O and 2 Cl, and to Ni of the surface; its sort is unchecked against measurements", "r²SCAN": 229.26, "RPBE": 229.11, "PBEsol": 229.09}, {"member": "MoOCl4", "note": "3d5/2 of Mo in MoOCl4, bonded to O and 4 Cl, and to Ni of the surface; its own record has a doubt; its sort is unchecked against measurements", "r²SCAN": 228.79, "RPBE": 228.82, "PBEsol": 228.84}, {"member": "MoCl5", "note": "3d5/2 of Mo in MoCl5, bonded to 5 Cl, and to Ni of the surface; its own record has a doubt; its sort is unchecked against measurements", "r²SCAN": 228.61, "RPBE": 228.47, "PBEsol": 228.42}, {"member": "MoF6", "note": "3d5/2 of Mo in MoF6, bonded to 6 F, and to Ni of the surface; its own record has a doubt; its sort is unchecked against measurements", "r²SCAN": 229.77, "RPBE": 229.87, "PBEsol": 229.95}, {"member": "Mo(CO)6", "note": "", "r²SCAN": 228.6, "RPBE": 228.58, "PBEsol": 228.52}], "agreement": {"margin": 0.1, "all methods": {"on_each_member's_sign": {"agree": 5, "disagree": 0}, "on_each_pair's_order": {"agree": 9, "disagree": 0, "too_close_to_tell": 1}}, "RPBE against r²SCAN": {"on_each_member's_sign": {"agree": 5, "disagree": 0}, "on_each_pair's_order": {"agree": 9, "disagree": 0, "too_close_to_tell": 1}, "mean_difference": -0.036, "mean_absolute_difference_as_percent_of_the_mean_size": 0.0, "mean_absolute_difference_in_changes_between_members_as_percent_of_their_mean_size": 22.4}, "PBEsol against r²SCAN": {"on_each_member's_sign": {"agree": 5, "disagree": 0}, "on_each_pair's_order": {"agree": 9, "disagree": 0, "too_close_to_tell": 1}, "mean_difference": -0.042, "mean_absolute_difference_as_percent_of_the_mean_size": 0.1, "mean_absolute_difference_in_changes_between_members_as_percent_of_their_mean_size": 32.1}}}, {"quantity": "shift of the named atom's line from the free molecule's, in eV", "methods_and_checks": ["Plane-wave PAW DFT in VASP 6.6.1, as the difference of total energies with and without a core hole, corrected on a surface for the hole's periodic images. Each functional takes the same structure, which r²SCAN+rVV10 in our DFT code relaxed, mostly from a learned potential's proposal. Each element's binding energies are tied to one measured line, so the functionals' agreement on their size shows little, and it's their changes between members that test them. The runs have a frozen core, and on our test molecules r²SCAN's 2p shifts of Al, Si, P and S were on average 6 to 7% larger than all-electron PySCF's, by up to 0.6 eV, and some metals' were off by as large a share or more. A small shift whose initial- and final-state parts nearly cancel can be off by a larger one. A member with unlike atoms of an element gives the sort that its note names. Unless the quantity names an element, that atom can be of another element from one member to the next, as the one that binds comes first. Outside metals each face has its own zero, its vacuum level, so a change of binding energy between faces includes that of their potentials, and spectra wouldn't show it as it stands. Members can differ in their site and coverage, and their own records have the known errors."], "members": [{"member": "MoO2Cl2", "note": "3d5/2 of Mo in MoO2Cl2, bonded to 2 O and 2 Cl, and to Ni of the surface; counted from free MoO2Cl2's Mo bonded to 2 O and 2 Cl; its sort is unchecked against measurements", "r²SCAN": -5.53, "RPBE": -5.43, "PBEsol": -5.24}, {"member": "MoOCl4", "note": "3d5/2 of Mo in MoOCl4, bonded to O and 4 Cl, and to Ni of the surface; counted from free MoOCl4's Mo bonded to O and 4 Cl; its own record has a doubt; its sort is unchecked against measurements", "r²SCAN": -6.46, "RPBE": -6.12, "PBEsol": -5.88}, {"member": "MoF6", "note": "3d5/2 of Mo in MoF6, bonded to 6 F, and to Ni of the surface; counted from free MoF6's Mo bonded to 6 F; its own record has a doubt; its sort is unchecked against measurements", "r²SCAN": -9.08, "RPBE": -8.44, "PBEsol": -8.16}, {"member": "Mo(CO)6", "note": "", "r²SCAN": -1.42, "RPBE": -1.52, "PBEsol": -1.46}], "agreement": {"margin": 0.1, "all methods": {"on_each_member's_sign": {"agree": 4, "disagree": 0}, "on_each_pair's_order": {"agree": 6, "disagree": 0}}, "RPBE against r²SCAN": {"on_each_member's_sign": {"agree": 4, "disagree": 0}, "on_each_pair's_order": {"agree": 6, "disagree": 0}, "mean_difference": 0.245, "mean_absolute_difference_as_percent_of_the_mean_size": 5.2, "mean_absolute_difference_in_changes_between_members_as_percent_of_their_mean_size": 10.3}, "PBEsol against r²SCAN": {"on_each_member's_sign": {"agree": 4, "disagree": 0}, "on_each_pair's_order": {"agree": 6, "disagree": 0}, "mean_difference": 0.438, "mean_absolute_difference_as_percent_of_the_mean_size": 8.1, "mean_absolute_difference_in_changes_between_members_as_percent_of_their_mean_size": 13.3}}}, {"quantity": "Cl 2p3/2 binding energy from the Fermi level, in eV", "methods_and_checks": ["Plane-wave PAW DFT in VASP 6.6.1, as the difference of total energies with and without a core hole, corrected on a surface for the hole's periodic images. Each functional takes the same structure, which r²SCAN+rVV10 in our DFT code relaxed, mostly from a learned potential's proposal. Each element's binding energies are tied to one measured line, so the functionals' agreement on their size shows little, and it's their changes between members that test them. The runs have a frozen core, and on our test molecules r²SCAN's 2p shifts of Al, Si, P and S were on average 6 to 7% larger than all-electron PySCF's, by up to 0.6 eV, and some metals' were off by as large a share or more. A small shift whose initial- and final-state parts nearly cancel can be off by a larger one. A member with unlike atoms of an element gives the sort that its note names. Unless the quantity names an element, that atom can be of another element from one member to the next, as the one that binds comes first. Outside metals each face has its own zero, its vacuum level, so a change of binding energy between faces includes that of their potentials, and spectra wouldn't show it as it stands. Members can differ in their site and coverage, and their own records have the known errors."], "members": [{"member": "MoO2Cl2", "note": "2p3/2 of Cl in MoO2Cl2, bonded to Mo, and to Al of the surface; its sort is unchecked against measurements", "r²SCAN": 198.49, "RPBE": 198.53, "PBEsol": 198.56}, {"member": "MoOCl4", "note": "2p3/2 of Cl in MoOCl4, bonded to Mo, and to Al of the surface; the mean of 1 at 198.16 and 2 at 198.56 in r²SCAN; its sort is unchecked against measurements", "r²SCAN": 198.43, "RPBE": 198.55, "PBEsol": 198.63}, {"member": "MoCl5", "note": "2p3/2 of Cl in MoCl5, bonded to Mo, and to Al of the surface; its sort is unchecked against measurements", "r²SCAN": 198.49, "RPBE": 198.58, "PBEsol": 198.64}], "agreement": {"margin": 0.1, "all methods": {"on_each_member's_sign": {"agree": 3, "disagree": 0}, "on_each_pair's_order": {"agree": 0, "disagree": 0, "too_close_to_tell": 3}}, "RPBE against r²SCAN": {"on_each_member's_sign": {"agree": 3, "disagree": 0}, "on_each_pair's_order": {"agree": 0, "disagree": 0, "too_close_to_tell": 3}, "mean_difference": 0.0833, "mean_absolute_difference_as_percent_of_the_mean_size": 0.0, "mean_absolute_difference_in_changes_between_members_as_percent_of_their_mean_size": null}, "PBEsol against r²SCAN": {"on_each_member's_sign": {"agree": 3, "disagree": 0}, "on_each_pair's_order": {"agree": 0, "disagree": 0, "too_close_to_tell": 3}, "mean_difference": 0.14, "mean_absolute_difference_as_percent_of_the_mean_size": 0.1, "mean_absolute_difference_in_changes_between_members_as_percent_of_their_mean_size": null}}}, {"quantity": "O 1s binding energy from the Fermi level, in eV", "methods_and_checks": ["Plane-wave PAW DFT in VASP 6.6.1, as the difference of total energies with and without a core hole, corrected on a surface for the hole's periodic images. Each functional takes the same structure, which r²SCAN+rVV10 in our DFT code relaxed, mostly from a learned potential's proposal. Each element's binding energies are tied to one measured line, so the functionals' agreement on their size shows little, and it's their changes between members that test them. The runs have a frozen core, and on our test molecules r²SCAN's 2p shifts of Al, Si, P and S were on average 6 to 7% larger than all-electron PySCF's, by up to 0.6 eV, and some metals' were off by as large a share or more. A small shift whose initial- and final-state parts nearly cancel can be off by a larger one. A member with unlike atoms of an element gives the sort that its note names. Unless the quantity names an element, that atom can be of another element from one member to the next, as the one that binds comes first. Outside metals each face has its own zero, its vacuum level, so a change of binding energy between faces includes that of their potentials, and spectra wouldn't show it as it stands. Members can differ in their site and coverage, and their own records have the known errors."], "members": [{"member": "MoO2Cl2", "note": "1s of O in MoO2Cl2, bonded to Mo, and to Al of the surface; its sort is unchecked against measurements", "r²SCAN": 529.94, "RPBE": 529.97, "PBEsol": 530.16}, {"member": "MoOCl4", "note": "1s of O in MoOCl4, bonded to Mo, and to Al of the surface; its sort is unchecked against measurements", "r²SCAN": 529.64, "RPBE": 529.86, "PBEsol": 530.14}, {"member": "Mo(CO)6", "note": "", "r²SCAN": 531.67, "RPBE": 531.63, "PBEsol": 531.77}], "agreement": {"margin": 0.1, "all methods": {"on_each_member's_sign": {"agree": 3, "disagree": 0}, "on_each_pair's_order": {"agree": 2, "disagree": 0, "too_close_to_tell": 1}}, "RPBE against r²SCAN": {"on_each_member's_sign": {"agree": 3, "disagree": 0}, "on_each_pair's_order": {"agree": 3, "disagree": 0}, "mean_difference": 0.07, "mean_absolute_difference_as_percent_of_the_mean_size": 0.0, "mean_absolute_difference_in_changes_between_members_as_percent_of_their_mean_size": 12.8}, "PBEsol against r²SCAN": {"on_each_member's_sign": {"agree": 3, "disagree": 0}, "on_each_pair's_order": {"agree": 2, "disagree": 0, "too_close_to_tell": 1}, "mean_difference": 0.273, "mean_absolute_difference_as_percent_of_the_mean_size": 0.1, "mean_absolute_difference_in_changes_between_members_as_percent_of_their_mean_size": 19.7}}}, {"quantity": "shift from the substrate's own line, of a surface atom that the species has changed, in eV", "methods_and_checks": ["Plane-wave PAW DFT in VASP 6.6.1, as the difference of total energies with and without a core hole, corrected on a surface for the hole's periodic images. Each functional takes the same structure, which r²SCAN+rVV10 in our DFT code relaxed, mostly from a learned potential's proposal. Each element's binding energies are tied to one measured line, so the functionals' agreement on their size shows little, and it's their changes between members that test them. The runs have a frozen core, and on our test molecules r²SCAN's 2p shifts of Al, Si, P and S were on average 6 to 7% larger than all-electron PySCF's, by up to 0.6 eV, and some metals' were off by as large a share or more. A small shift whose initial- and final-state parts nearly cancel can be off by a larger one. A member with unlike atoms of an element gives the sort that its note names. Unless the quantity names an element, that atom can be of another element from one member to the next, as the one that binds comes first. Outside metals each face has its own zero, its vacuum level, so a change of binding energy between faces includes that of their potentials, and spectra wouldn't show it as it stands. Members can differ in their site and coverage, and their own records have the known errors."], "members": [{"member": "MoO2Cl2", "note": "2p3/2 of surface Ni bonded to 6 Al and 4 Ni, and to Mo of the species; its sort is unchecked against measurements", "r²SCAN": 0.59, "RPBE": 0.52, "PBEsol": 0.5}, {"member": "MoOCl4", "note": "2p3/2 of surface Ni bonded to 6 Al and 4 Ni, and to Mo of the species; its sort is unchecked against measurements", "r²SCAN": 0.0, "RPBE": -0.01, "PBEsol": -0.02}, {"member": "MoCl5", "note": "2p3/2 of surface Ni bonded to 6 Al and 4 Ni, and to Mo of the species; its sort is unchecked against measurements", "r²SCAN": 0.03, "RPBE": 0.02, "PBEsol": 0.03}, {"member": "MoF6", "note": "2p3/2 of surface Ni bonded to 6 Al and 3 Ni, and to Mo of the species; its own record has a doubt; its sort is unchecked against measurements", "r²SCAN": 0.03, "RPBE": 0.04, "PBEsol": 0.04}, {"member": "Mo(CO)6", "note": "2p3/2 of surface Al bonded to 6 Ni and 3 Al, and to O and C of the species; its sort is unchecked against measurements", "r²SCAN": 0.58, "RPBE": 0.55, "PBEsol": 0.54}], "agreement": {"margin": 0.1, "all methods": {"on_each_member's_sign": {"agree": 2, "disagree": 0, "too_close_to_tell": 3}, "on_each_pair's_order": {"agree": 6, "disagree": 0, "too_close_to_tell": 4}}, "RPBE against r²SCAN": {"on_each_member's_sign": {"agree": 2, "disagree": 0, "too_close_to_tell": 3}, "on_each_pair's_order": {"agree": 6, "disagree": 0, "too_close_to_tell": 4}, "mean_difference": -0.022, "mean_absolute_difference_as_percent_of_the_mean_size": 10.6, "mean_absolute_difference_in_changes_between_members_as_percent_of_their_mean_size": 10.4}, "PBEsol against r²SCAN": {"on_each_member's_sign": {"agree": 2, "disagree": 0, "too_close_to_tell": 3}, "on_each_pair's_order": {"agree": 6, "disagree": 0, "too_close_to_tell": 4}, "mean_difference": -0.028, "mean_absolute_difference_as_percent_of_the_mean_size": 13.0, "mean_absolute_difference_in_changes_between_members_as_percent_of_their_mean_size": 13.9}}}]}